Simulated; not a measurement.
{"formula": "PdCrTiO6", "space_group": "P4_2nm", "property": "phonon spectrum", "method": {"name": "harmonic phonons by finite displacements in r²SCAN", "program": "The DFT code for the forces and phonopy 4.13 for the interpolation, with our own scripts for the force constants and sums", "known_error": "In our tests of r²SCAN on magnetic insulators, mostly with a U, the highest optical frequency at Γ, without any longitudinal shift, was typically 1% from the measured one and at worst 35% (17 crystals), and the entropy, which lacks the spins' part, up to 22% too low (4)."}, "notes": ["The force constants are from frozen waves at 8 distinct wavevectors, on a superlattice that is at least 9 Å across.", "Its magnetic state has less symmetry than its space group, as has any distortion that comes with it, which can split modes, and where it makes two kinds of one named point, the softer is listed.", "The sums over the modes are given whether or not the crystal survives to each temperature, and leave out anharmonicity, thermal expansion and the spins' part.", "An instability between the calculated wavevectors could be missed, as could a weak one to a uniform strain.", "The Debye temperature is that of a Debye spectrum with the same mean frequency, and can lie far from the usual one, which rests on the sound waves.", "The dispersion's lines are in the reciprocal axes of the conventional cell, and run from Γ up to the wave that doubles the primitive cell. A point with * is interpolated, which is least sure for the lowest branches, and can make a real mode imaginary. On a superlattice under 10 Å across, a low mode with * can be off by half or more, as one was in our test of HfVGe. The moments make some equivalent directions unlike. Each line is only one of those, and its indices don't say which. Here the interpolation may well make the lowest modes too soft. Without the LO–TO splitting, its longitudinal modes may be too low at ζ = 0, and any interpolated point is less sure.", "Wavevectors q are in the reciprocal axes of the conventional cell.", "The remaining notes are on the crystal's structure and ground state.", "r²SCAN can choose the wrong magnetic order, or give one to a crystal that really has none."], "caution": "Some of these results are doubtful; see the notes after them.", "structure": {"cell": {"a": 4.522, "c": 8.94}, "sites": [["Pd", "2a", 0, 0, 0], ["Cr", "2a", 0, 0, 0.3352], ["Ti", "2a", 0, 0, 0.6659], ["O", "4c", 0.1907, 0.1907, 0.4995], ["O", "4c", 0.1941, 0.1941, 0.1744], ["O", "4c", 0.2046, 0.2046, 0.829]], "relaxed_in": "r²SCAN", "starting_structure": "a calculated one from the Alexandria database"}, "values": {"has_imaginary_modes": false, "highest_frequency_cm-1": 780, "optical_frequencies_at_gamma_cm-1": [84, 91, 134, 160, 165, 194, 207, 215, 226, 257, 259, 271, 275, 282, 290, 296, 315, 315, 329, 340, 342, 352, 357, 362, 362, 384, 407, 416, 425, 452, 456, 479, 501, 501, 505, 536, 541, 544, 561, 561, 568, 568, 594, 594, 599, 600, 643, 715, 721, 764, 774], "frequencies_at_zone_boundary_cm-1": {"Z": [56, 56, 89, 89, 148, 148, 160, 160, 173, 173, 210, 210, 254, 254, 274, 274, 291, 291, 312, 312, 320, 320, 338, 338, 355, 355, 371, 371, 399, 399, 419, 419, 476, 476, 497, 497, 524, 524, 535, 535, 552, 552, 562, 562, 595, 595, 603, 603, 642, 642, 719, 719, 769, 769], "A": [82, 84, 118, 123, 155, 156, 196, 207, 211, 225, 238, 241, 248, 250, 250, 261, 266, 266, 285, 287, 304, 312, 317, 331, 339, 360, 368, 376, 416, 419, 427, 435, 479, 479, 485, 492, 518, 520, 526, 536, 542, 544, 547, 564, 570, 576, 612, 612, 659, 660, 703, 712, 755, 761], "M": [82, 82, 103, 103, 148, 148, 184, 184, 213, 213, 233, 233, 253, 253, 278, 278, 290, 290, 293, 293, 307, 307, 327, 327, 352, 352, 366, 366, 407, 407, 440, 440, 456, 456, 485, 485, 516, 516, 532, 532, 548, 548, 559, 559, 584, 584, 604, 604, 658, 658, 707, 707, 758, 758], "X": [87, 108, 149, 155, 164, 169, 180, 182, 198, 206, 211, 214, 241, 258, 262, 263, 275, 275, 304, 311, 317, 323, 332, 338, 347, 354, 380, 382, 399, 402, 412, 443, 455, 481, 505, 508, 514, 519, 535, 536, 541, 555, 565, 569, 593, 596, 647, 650, 660, 661, 668, 673, 760, 760], "R": [106, 106, 149, 149, 167, 167, 181, 181, 208, 208, 213, 213, 250, 250, 271, 271, 285, 285, 298, 298, 309, 309, 317, 317, 348, 348, 381, 381, 397, 397, 428, 428, 483, 483, 511, 511, 521, 521, 534, 534, 554, 554, 562, 562, 590, 590, 650, 650, 657, 657, 677, 677, 756, 756]}, "dispersion_cm-1": {"(ζ, 0, 0)": {"ζ = 0": [0, 0, 0, 84, 91, 134, 160, 165, 194, 207, 215, 226, 257, 259, 271, 275, 282, 290, 296, 315, 315, 329, 340, 342, 352, 357, 362, 362, 384, 407, 416, 425, 452, 456, 479, 501, 501, 505, 536, 541, 544, 561, 561, 568, 568, 594, 594, 599, 600, 643, 715, 721, 764, 774], "ζ = 1/4*": [74, 105, 117, 117, 128, 152, 157, 179, 187, 205, 223, 224, 236, 254, 262, 270, 290, 292, 306, 316, 321, 329, 337, 338, 347, 353, 364, 373, 379, 408, 422, 433, 460, 475, 480, 502, 507, 520, 536, 542, 548, 550, 561, 565, 580, 602, 609, 618, 625, 639, 698, 702, 756, 778], "ζ = 1/2": [106, 106, 154, 154, 166, 166, 178, 178, 200, 200, 216, 216, 253, 253, 262, 262, 278, 278, 307, 307, 324, 324, 333, 333, 348, 348, 378, 378, 401, 401, 426, 426, 475, 475, 509, 509, 516, 516, 536, 536, 546, 546, 565, 565, 598, 598, 645, 645, 653, 653, 668, 668, 758, 758]}, "(ζ, ζ, 0)": {"ζ = 0": [0, 0, 0, 84, 91, 134, 160, 165, 194, 207, 215, 226, 257, 259, 271, 275, 282, 290, 296, 315, 315, 329, 340, 342, 352, 357, 362, 362, 384, 407, 416, 425, 452, 456, 479, 501, 501, 505, 536, 541, 544, 561, 561, 568, 568, 594, 594, 599, 600, 643, 715, 721, 764, 774], "ζ = 1/4*": [76, 94, 101, 137, 164, 168, 174, 183, 201, 208, 212, 230, 240, 255, 259, 271, 277, 292, 296, 302, 312, 320, 328, 345, 351, 360, 363, 371, 391, 417, 425, 443, 453, 465, 482, 506, 513, 525, 533, 536, 548, 550, 558, 568, 583, 594, 608, 622, 643, 653, 689, 700, 753, 775], "ζ = 1/2": [82, 82, 103, 103, 148, 148, 184, 184, 213, 213, 233, 233, 253, 253, 278, 278, 290, 290, 293, 293, 307, 307, 327, 327, 352, 352, 366, 366, 407, 407, 440, 440, 456, 456, 485, 485, 516, 516, 532, 532, 548, 548, 559, 559, 584, 584, 604, 604, 658, 658, 707, 707, 758, 758]}, "(0, 0, ζ)": {"ζ = 0": [0, 0, 0, 84, 91, 134, 160, 165, 194, 207, 215, 226, 257, 259, 271, 275, 282, 290, 296, 315, 315, 329, 340, 342, 352, 357, 362, 362, 384, 407, 416, 425, 452, 456, 479, 501, 501, 505, 536, 541, 544, 561, 561, 568, 568, 594, 594, 599, 600, 643, 715, 721, 764, 774], "ζ = 1/4*": [36, 39, 81, 88, 89, 144, 157, 160, 199, 202, 209, 221, 238, 259, 269, 283, 290, 294, 299, 310, 311, 339, 341, 342, 350, 356, 360, 368, 390, 405, 416, 423, 464, 465, 498, 500, 511, 513, 537, 539, 547, 556, 563, 564, 571, 595, 600, 602, 602, 656, 716, 722, 766, 773], "ζ = 1/2": [56, 56, 89, 89, 148, 148, 160, 160, 173, 173, 210, 210, 254, 254, 274, 274, 291, 291, 312, 312, 320, 320, 338, 338, 355, 355, 371, 371, 399, 399, 419, 419, 476, 476, 497, 497, 524, 524, 535, 535, 552, 552, 562, 562, 595, 595, 603, 603, 642, 642, 719, 719, 769, 769]}}, "density_of_states": {"bin_width_cm-1": 40, "percent_of_modes": [0, 1, 4, 4, 7, 7, 7, 9, 9, 5, 5, 4, 6, 10, 6, 4, 4, 3, 2, 2]}, "mean_frequency_cm-1": 397, "mean_frequency_by_element_cm-1": {"Pd": 261, "Cr": 301, "Ti": 252, "O": 460}, "debye_temperature_of_the_mean_frequency_K": 762, "widest_gap_cm-1": 29, "branch_groups": [{"branches": 52, "range_cm-1": [0, 722], "kinetic_energy_percent": {"O": 66, "Cr": 11, "Pd": 11, "Ti": 12}}, {"branches": 2, "range_cm-1": [751, 780], "kinetic_energy_percent": {"O": 96}}], "zero_point_energy_meV_per_atom": 73.9, "vibrational_free_energy_meV_per_atom": {"50 K": 74, "100 K": 73, "200 K": 67, "298 K": 54, "600 K": -21, "1000 K": -174}, "vibrational_entropy_J_per_K_mol_atoms": {"50 K": 0.6, "100 K": 2.9, "200 K": 9.5, "298 K": 15.9, "600 K": 30.5, "1000 K": 42.5}, "isochoric_heat_capacity_J_per_K_mol_atoms": {"50 K": 1.5, "100 K": 5.8, "200 K": 13.7, "298 K": 18.2, "600 K": 22.9, "1000 K": 24.1}, "isochoric_specific_heat_at_298_K_J_per_g_K": 0.542, "mean_on_site_force_constant_N_per_m": {"Pd": 553, "Cr": 339, "Ti": 228, "O": 226}, "rms_displacement_along_one_axis_at_298_K_Å": null, "rms_displacement_along_one_axis_at_0_K_Å": null, "rms_displacement_by_axis_at_298_K_Å": null}, "ground_state": {"method": "r²SCAN", "program": "dft", "energy_above_hull_meV_per_atom": 44, "magnetic_order": "antiferromagnetic"}, "notes_on_the_results": {"notes": ["No Born charges could be had, so the LO–TO splitting is left out near Γ, and the top of each band of modes may be too low. So may the highest frequency, and any gap between the bands may be too wide or not be real.", "No mode is imaginary at the wavevectors that were calculated. Between them the interpolation dips to 14i cm⁻¹ in a few modes, which is probably its own error. Calculated directly at q = (1/8, 0, 1/8), where it gave 14i, the lowest mode is 43 cm⁻¹.", "The zone's boundary is listed only where a wave doubles the cell. The softest mode there has 36% of its kinetic energy on Ti, 25% on Cr, 21% on Pd and 18% on O, and moves the atoms mostly perpendicular to c. Ti moves furthest.", "The displacements are unsettled and may be far off, and the sums at 50 to 200 K are less sure than the rest, since they rest on the longest waves, which the interpolation makes too soft.", "The forces are those of its calculated antiferromagnetic order at 0 K.", "The remaining notes are on the crystal's structure and ground state.", "In its magnetic order, a distortion strains the crystal by up to 0.4% and shifts atoms by up to 0.05 Å, which is averaged out in the structure that is given.", "Without a U, the gap in r²SCAN of a compound with moments on an open d shell can be several times too narrow."]}, "run_times": {"this_property": ["r²SCAN single point, 245 runs (spin-polarised): from 41 s (36 atoms, 160 k-points) to 3.8 min (72 atoms, 80 k-points) on 16 vCPUs (AMD EPYC), summing to 9.3 h.", "r²SCAN single point, 27 runs (288 atoms, 18 k-points, spin-polarised): 6.9 to 22 min each on 32 vCPUs, summing to 5.2 h.", "PBEsol+U single point, 4 runs (36 atoms, 24 k-points, spin-polarised): 26 to 34 s each on 4 vCPUs (AMD EPYC), summing to 2.0 min.", "PBEsol+U single point, 2 runs (36 atoms, spin-polarised): 60 s (108 k-points) and 69 s (128 k-points) on 16 vCPUs (AMD EPYC).", "PBEsol+U search for the lowest filling of the orbitals (36 atoms, 8 k-points, spin-polarised, light settings): 3.3 min on 4 vCPUs (AMD EPYC).", "PBEsol+U relaxation (36 atoms, 60 k-points, spin-polarised, 8 steps): 52 s on 16 vCPUs (AMD EPYC).", "PBEsol+U single point with band energies, 2 runs (36 atoms, 108 k-points, spin-polarised): 36 s (bands at 5 k-points) and 1.8 min (bands at 129 k-points) on 16 vCPUs (AMD EPYC).", "phonopy, phonon spectrum and thermal properties from given force constants (18 atoms): 2 s on 4 vCPUs (AMD EPYC).", "phonopy, phonon density of states from given force constants (18 atoms): 2 s on 4 vCPUs (AMD EPYC).", "phonopy, phonon dispersion from given force constants (18 atoms): 2 s on 4 vCPUs (AMD EPYC).", "Together these used 316 vCPU-hours."]}}